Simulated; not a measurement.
{"formula": "LaNi4Zn2", "space_group": "I4/mmm", "property": "plasma frequency and Fermi velocity", "method": {"name": "r²SCAN", "program": "The DFT code and BoltzTraP2 26.3.1", "known_error": "In our tests on 28 metals, its plasma frequencies missed the measured ones by 13% in the median and were mostly too high, most of all in the magnets Fe and FeSn, at 1.7 and 2.6 times the measured."}, "notes": ["BoltzTraP2 interpolated the bands from 480 irreducible k-points. The sums over the Fermi surface are at 300 K, without spin–orbit coupling. The plasma frequency is Drude's, unscreened. All electrons are taken to have one mean free path λ, which isn't calculated. Correlations that make electrons heavier are left out."], "values": {"plasma_frequency_eV": 3.86, "rms_fermi_velocity_1e5_m_per_s": 3.71, "resistivity_times_mean_free_path_1e-16_ohm_m2": 12.9, "lowest_plasma_frequency_eV": 2.82, "highest_plasma_frequency_eV": 4.29, "resistivity_times_mean_free_path_along_best_axis_1e-16_ohm_m2": 10.6, "resistivity_times_mean_free_path_along_worst_axis_1e-16_ohm_m2": 22.7}, "structure": {"cell": {"a": 6.249, "c": 5.07}, "sites": [["La", "2a", 0, 0, 0], ["Ni", "8h", 0.3079, 0.3079, 0], ["Zn", "4d", 0, 0.5, 0.25]], "relaxed_in": "r²SCAN", "starting_structure": "a calculated one from the Alexandria database"}, "ground_state": {"method": "r²SCAN", "program": "dft", "energy_above_hull_meV_per_atom": 114, "magnetic_order": "none"}, "notes_on_the_results": {"notes": ["The plasma frequency is 4.29 eV in the ab plane and 2.82 along c, with a root mean square of 3.86. On their own k-mesh, these sums have 0.59 states per eV and atom at the Fermi level.", "The resistivity times λ is 10.6 × 10⁻¹⁶ Ω m² in the ab plane and 22.7 along c, with a harmonic mean of 12.9."]}, "run_times": {"this_property": ["r²SCAN single point with band energies, 2 runs (7 atoms, 8×8×8 k-mesh): 16 s (bands at 75 k-points) and 23 s (bands at 196 k-points) on 4 vCPUs (Intel Xeon).", "r²SCAN single point with band energies, 3 runs (7 atoms, 8×8×8 k-mesh): from 10 s to 18 s (both of those: bands at 320 k-points) on 16 vCPUs, summing to 43 s.", "BoltzTraP2, band interpolation and Boltzmann transport, 3 runs (7 atoms, 7 bands): from 4 s (75 irreducible k-points) to 7 s (480 irreducible k-points) on 4 vCPUs (AMD EPYC), summing to 16 s.", "Together these used 15 vCPU-minutes."]}}